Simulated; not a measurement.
{"formula": "CaMoSiO5", "space_group": "C2/c", "property": "band gap", "method": {"name": "HSE06, without phonons or spin–orbit coupling", "program": "dft", "known_error": "In our one test on a magnet of a 4d or 5d metal HSE06's gap was about 2 eV wider than the measured one, and in 44 magnetic insulators of 3d metals it missed by 0.7 eV on average."}, "notes": ["Those differ slightly, which adds to the error of any difference between the runs, and can by itself fail a check.", "Whether the gap is direct is judged in the zone of the magnetic cell, which is twice as large as the crystal's primitive cell and folds its bands.", "An atomic sphere holds only a third to three quarters of a 4d or 5d ion's spin.", "The remaining notes are on the crystal's structure and ground state.", "The gap in r²SCAN+U may be too narrow, but a U on Mo or W can also open a gap in a crystal that is really a metal.", "r²SCAN+U can choose the wrong magnetic order, or give one to a crystal that really has none."], "caution": "Some of these results are doubtful; see the notes after them.", "structure": {"cell": {"a": 6.664, "b": 8.866, "c": 7.207, "beta": 114.07}, "sites": [["Ca", "4e", 0, 0.3335, 0.25], ["Mo", "4a", 0, 0, 0], ["Si", "4e", 0, 0.681, 0.25], ["O", "4e", 0, 0.0755, 0.25], ["O", "8f", 0.109, 0.2167, 0.6261], ["O", "8f", 0.1786, 0.4346, 0.9099]], "relaxed_in": "r²SCAN+U (U = 2.7 eV on Mo)", "starting_structure": "a calculated one from the Alexandria database"}, "values": {"band_gap_eV": 1.18, "gap_type": "indirect", "least_direct_gap_eV": 1.53, "sizes_of_the_largest_moments_within_atomic_spheres_μB": {"Mo": 1.05}}, "ground_state": {"method": "r²SCAN+U", "program": "dft", "energy_above_hull_meV_per_atom": 18, "band_gap_eV": 0.92, "magnetic_order": "antiferromagnetic"}, "notes_on_the_results": {"notes": ["HSE06 can hold up moments and open a false gap in a compound of a 4d or 5d metal that is really a metal, as many ruthenates and molybdates are."]}, "run_times": {"this_property": ["HSE06 single point with band energies (32 atoms, 24 k-points, bands at 9 k-points, spin-polarised): 1.7 min on 16 vCPUs (AMD EPYC).", "PBEsol+U single point, 2 runs (32 atoms, 8 k-points, spin-polarised): 16 to 17 s each on 4 vCPUs (AMD EPYC).", "PBEsol+U search for the lowest filling of the orbitals (32 atoms, 8 k-points, spin-polarised, light settings): 1.8 min on 4 vCPUs (AMD EPYC).", "HSE06 single point with band energies (32 atoms, 24 k-points, bands at 9 k-points, spin-polarised): 11 min on 16 vCPUs (AMD EPYC).", "Together these used 3.4 vCPU-hours."]}}